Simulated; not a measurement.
{"formula": "NpBrClF", "space_group": "R3m", "property": "orbital make-up of the electronic states", "method": {"name": "r²SCAN+rVV10, with Löwdin's projections of the states", "program": "our DFT code", "known_error": "In our tests on 61 crystals, our DFT code and VASP agreed within 0.05 eV on a centre and 1 point on a share nine times in ten, but another choice of orbitals often changes a share by 10 to 60% of itself, and typically moves a centre by 0.1 eV, or by 0.3 for an early metal's d and 0.7 for a metal's p."}, "notes": ["Our DFT code projects the states on free atoms' orbitals, made orthogonal by Löwdin's method, and our own script averages over energy, so counts and shares are approximate.", "A shell's centre is the mean energy of the middle 80% of its filled states, over all its element's atoms, and its marks are the means around their 10% and 90% points. Its count includes its share of the bonds, so a formally empty shell has one too.", "What a shell has below the lowest energy that is counted, as in the 2s bands of N, O and F, is left out, so its count can be short.", "Energies are from the valence-band top, and states are counted down to −12 eV. A shell may have gaps between its marks, so its centre is a mean and needn't be a level. Weight in a distant band can pull a mark far out, and the centre too.", "In reality the 5f states of Np are much changed by spin–orbit coupling and by correlation, which are left out, so their figures are only a rough guide.", "The shares of the highest filled and the lowest empty state are means over any states that are degenerate with them. Those within 0.3 eV can differ, since a flatter band nearby can outweigh that state.", "The rest of the states lies in shells that aren't named, such as most elements' outer s, or in no orbital, as between the atoms. Most metals' empty p shells aren't projected on, so their neighbours' counts and shares take in part of that weight.", "The d shell of Np is wide enough to take in part of the neighbours' states, so its weight in the filled states can be too high.", "These states are calculated without spin–orbit coupling, which would split Br 4p.", "The remaining notes are on the crystal's structure and ground state.", "A partly filled 5f shell has several states in r²SCAN, and a calculation can end in one that is up to 0.1 eV per atom above the lowest, with another gap and another ranking of the magnetic orders.", "The ground state's moments on neptunium are the spins alone, without the orbital moments that spin–orbit coupling brings. The real moments on neptunium, and their order, may be quite different, or they may vanish.", "r²SCAN puts the filled 5f levels of neptunium too high and the empty ones too low, so the real gap may be much wider than r²SCAN's, as it was by 1.5 to 2 eV in our tests of three dioxides.", "With spin–orbit coupling a gap in r²SCAN+rVV10 is usually too narrow, so it needn't be nearer the real one than the gap without.", "r²SCAN+rVV10 can choose the wrong magnetic order, or give one to a crystal that really has none."], "caution": "The crystal's structure or ground state is in some doubt; see the notes after the results.", "values": {"filled_shells": {"Np 6d": {"electrons_per_atom": 1.1, "centre_eV": -4.81, "lower_mark_eV": -7.2, "upper_mark_eV": -2.7}, "Np 5f": {"electrons_per_atom": 4.2, "centre_eV": -0.15, "lower_mark_eV": -1.6, "upper_mark_eV": -0.1}, "Br 4p": {"electrons_per_atom": 5.3, "centre_eV": -2.84, "lower_mark_eV": -3.9, "upper_mark_eV": -2.4}, "Cl 3p": {"electrons_per_atom": 5.4, "centre_eV": -3.93, "lower_mark_eV": -4.6, "upper_mark_eV": -3.0}, "F 2p": {"electrons_per_atom": 5.4, "centre_eV": -6.63, "lower_mark_eV": -7.3, "upper_mark_eV": -4.9}}, "shares_within_0.3_eV_of_the_valence_band_top_percent": {"Np 5f": 96, "Br 4p": 2, "Cl 3p": 1, "F 2p": 1, "Np 6d": 1}, "shares_within_0.3_eV_of_the_conduction_band_bottom_percent": {"Np 5f": 92, "Np 6d": 4, "Cl 3p": 1, "Br 4p": 1, "F 2p": 1, "the rest": 1}, "shares_of_the_highest_filled_state_percent": {"Np 5f": 89, "Br 4p": 8, "Cl 3p": 2, "F 2p": 1, "the rest": 1}, "shares_of_the_lowest_empty_state_percent": {"Np 5f": 89, "Np 6d": 6, "Cl 3p": 2, "the rest": 2}, "other_spins_edge_below_the_valence_band_top_eV": 2.12, "other_spins_edge_above_the_conduction_band_bottom_eV": 0.79, "top_and_bottom_have_opposite_spins": false}, "structure": {"cell": {"a": 4.126, "c": 19.955}, "sites": [["Np", "3a", 0, 0, 0], ["Br", "3a", 0, 0, 0.4326], ["Cl", "3a", 0, 0, 0.2473], ["F", "3a", 0, 0, 0.668]], "relaxed_in": "r²SCAN+rVV10", "starting_structure": "a calculated one from the Alexandria database"}, "ground_state": {"method": "r²SCAN+rVV10", "program": "our DFT code", "energy_above_hull_meV_per_atom": 17, "magnetic_order": "ferromagnetic", "kind_of_order_is_decided_in_this_method": false}, "notes_on_the_results": {"notes": ["The remaining notes are on the crystal's structure and ground state.", "The magnetic order is undecided, since the lowest states are too close to rank with confidence."]}, "run_times": {"this_property": ["Our DFT code, r²SCAN+rVV10 single point with density of states (4 atoms, 7×7×7 k-mesh, 16×16×16 k-mesh for the density of states, spin-polarised): 48 s on 16 vCPUs (Intel Xeon)."]}}